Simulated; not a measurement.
{"formula": "Ni2RuInC", "space_group": "P4/mmm", "property": "orbital make-up of the electronic states", "method": {"name": "r²SCAN, with Löwdin's projections of the states", "program": "our DFT code", "known_error": "In our tests on 61 crystals, our DFT code and VASP agreed within 0.05 eV on a centre and 1 point on a share nine times in ten, but another choice of orbitals often changes a share by 10 to 60% of itself, and typically moves a centre by 0.1 eV, or by 0.3 for an early metal's d and 0.7 for a metal's p."}, "notes": ["Our DFT code projects the states on free atoms' orbitals, made orthogonal by Löwdin's method, and our own script averages over energy, so counts and shares are approximate.", "A shell's centre is the mean energy of the middle 80% of its filled states, over all its element's atoms, and its marks are the means around their 10% and 90% points. Its count includes its share of the bonds, so a formally empty shell has one too.", "Energies are from the Fermi level, and states are counted down to −12 eV, or −17 for In 5s, In 5p and C 2p. A shell may have gaps between its marks, so its centre is a mean and needn't be a level. Weight in a distant band can pull a mark far out, and the centre too.", "Densities of states are of both spins, and are converged to about 5%, except beside narrow peaks and in dips. Those at the Fermi level are averaged over about 0.1 eV, so beside a steep edge they take in its tail.", "The rest of the states lies in shells that aren't named, such as most elements' outer s, or in no orbital, as between the atoms. Most metals' empty p shells aren't projected on, so their neighbours' counts and shares take in part of that weight.", "These states are calculated without spin–orbit coupling, which would split In 5p."], "values": {"filled_shells": {"Ni 3d": {"electrons_per_atom": 8.8, "centre_eV": -2.19, "lower_mark_eV": -4.4, "upper_mark_eV": -0.9}, "Ru 4d": {"electrons_per_atom": 7.2, "centre_eV": -3.07, "lower_mark_eV": -6.5, "upper_mark_eV": -0.9}, "In 5s": {"electrons_per_atom": 1.1, "centre_eV": -7.23, "lower_mark_eV": -8.5, "upper_mark_eV": -4.6}, "In 5p": {"electrons_per_atom": 2.2, "centre_eV": -4.11, "lower_mark_eV": -7.8, "upper_mark_eV": -2.2}, "C 2p": {"electrons_per_atom": 3.4, "centre_eV": -5.81, "lower_mark_eV": -7.8, "upper_mark_eV": -2.7}}, "states_at_the_fermi_level_per_eV_per_atom": 0.47, "mean_states_per_eV_per_atom_in_ranges_from_the_fermi_level": {"−1.5 to 0 eV": 0.99, "−0.3 to 0 eV": 0.46, "0 to 0.3 eV": 0.48, "0 to 1.5 eV": 0.41}, "shares_at_the_fermi_level_percent": {"Ni 3d": 42, "Ru 4d": 36, "C 2p": 10, "In 5p": 8, "the rest": 4}, "states_at_the_fermi_level_per_eV_per_atom_of_its_element": {"Ni 3d": 0.49, "Ru 4d": 0.83, "In 5s": 0.008, "In 5p": 0.19, "C 2p": 0.24}}, "structure": {"cell": {"a": 3.898, "c": 3.983}, "sites": [["Ni", "2e", 0, 0.5, 0.5], ["Ru", "1a", 0, 0, 0], ["In", "1c", 0.5, 0.5, 0], ["C", "1b", 0, 0, 0.5]], "relaxed_in": "r²SCAN", "starting_structure": "a calculated one from the Alexandria database"}, "ground_state": {"method": "r²SCAN", "program": "our DFT code", "energy_above_hull_meV_per_atom": 63, "magnetic_order": "none"}, "notes_on_the_results": {"notes": ["Within 1.5 eV of the Fermi level the density of states, per eV and atom and averaged over about 0.1 eV, is highest (2.16) at −1.30 eV. It stays above half of that from −2.58 to −0.93 eV, which reaches beyond those 1.5 eV. Within 1.5 eV of the Fermi level it is lowest (0.19) at +1.35 eV."]}, "run_times": {"this_property": ["Our DFT code, r²SCAN single point with density of states (5 atoms, 9×9×9 k-mesh, 17×17×17 k-mesh for the density of states): 25 s on 4 vCPUs (AMD EPYC)."]}}